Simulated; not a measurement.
{"formula": "Ta2BP", "space_group": "P6_3/mmc", "property": "Bader charges", "method": {"name": "r²SCAN, with Bader's analysis of the density", "program": "our DFT code", "known_error": "In our tests on over 100 crystals, our DFT code's and VASP's mean charges of an element differed by 0.01 e in the median, and by about 0.3 e at most, in perchlorates, where our DFT code's match a calculation with all the electrons."}, "notes": ["A Bader charge is not an oxidation state: in a salt it's usually smaller, and in an alloy it also counts how the atoms share the space.", "Our own script averages the atoms' charges, and gives any maximum of the density on a bond between two like atoms of a non-metal or metalloid to those atoms.", "Electrons between the atoms, as in an electride, count as an atom's unless the density has a maximum there.", "The values leave out spin–orbit coupling."], "structure": {"cell": {"a": 3.336, "c": 11.59}, "sites": [["Ta", "4f", "1/3", "2/3", 0.6045], ["B", "2a", 0, 0, 0], ["P", "2c", "1/3", "2/3", 0.25]], "relaxed_in": "r²SCAN", "starting_structure": "a calculated one from the Open Quantum Materials Database"}, "values": {"mean_charges_e": {"Ta": 1.54, "B": -1.74, "P": -1.33}, "mean_basin_volumes_Å3": {"Ta": 12.6, "B": 12.4, "P": 18.3}}, "ground_state": {"method": "r²SCAN", "program": "our DFT code", "energy_above_hull_meV_per_atom": 22, "magnetic_order": "none"}, "run_times": {"this_property": ["Our DFT code, r²SCAN single point with Bader charges (8 atoms, 1,125 k-points): 20 s on 4 vCPUs (AMD EPYC)."]}}